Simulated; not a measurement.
{"formula": "CuNbO3", "space_group": "P2_1/c", "property": "band gap", "method": {"name": "HSE06, without phonons or spin–orbit coupling, but for the values that name the coupling", "program": "dft", "known_error": "In our tests on nine compounds of Cu with an early transition metal, HSE06 was usually too wide, by 0.3 eV on average, and in two such oxides of Ag it was within 0.25."}, "notes": ["HSE06's band edges were sought on its k-mesh, at points where the ground state's bands lie at or near their edges, and where its own levels pointed to a narrower gap. So a place that symmetry doesn't fix is usually taken from those bands, and is only rough.", "Coordinates of k are in the reciprocal axes of the conventional cell.", "The remaining notes are on the crystal's structure and ground state.", "A real form can lie above another if it is made at high pressure or temperature. DFT can also misrank two forms, as r²SCAN puts rutile above anatase, and hcp Co above bcc.", "r²SCAN binds monovalent Cu in oxides too weakly against divalent Cu and the metal, by about 0.1 eV for each Cu atom in our test against measurement. So it makes Cu₂O unstable against CuO and Cu, though the real one is stable."], "caution": "The crystal's structure or ground state is in some doubt; see the notes after the results.", "structure": {"cell": {"a": 5.65, "b": 5.115, "c": 7.685, "beta": 95.34}, "sites": [["Cu", "4e", 0.2401, 0.2302, 0.0026], ["Nb", "4e", 0.2584, 0.7321, 0.2815], ["O", "4e", 0.0527, 0.0646, 0.8079], ["O", "4e", 0.2469, 0.6215, 0.0056], ["O", "4e", 0.437, 0.0549, 0.1917]], "relaxed_in": "r²SCAN", "starting_structure": "a calculated one from the Open Quantum Materials Database"}, "values": {"band_gap_eV": 1.82, "gap_type": "indirect", "valence_top_at": "near k = (0, 0.48, 0)", "conduction_bottom_at": "Γ", "least_direct_gap_eV": 1.99, "least_direct_gap_at": "Γ", "band_gap_with_spin_orbit_eV": 1.81}, "measured": ["Measured on CuNbO3 (C2/m): band gap 2.0 eV (approximate value).", "Measured on CuNbO3 (phase not stated): band gap 2.0 eV (approximate).", "Measured on CuNbO3 (C2/m): smallest direct gap 2.09 eV (powder, diffuse reflectance)."], "ground_state": {"method": "r²SCAN", "program": "dft", "energy_above_hull_meV_per_atom": 73, "band_gap_eV": 0.82, "magnetic_order": "none"}, "notes_on_the_results": {"notes": ["The gap with spin–orbit coupling is HSE06's, less the 0.01 eV that the coupling takes from the gap in r²SCAN on this structure.", "The remaining notes are on the crystal's structure and ground state.", "Another structure of this formula, a measured one (COD 1530352) in space group C2/m, lies 41 meV per atom below the crystal."]}, "run_times": {"this_property": ["HSE06 single point with band energies (20 atoms, 72 k-points, bands at 7 k-points): 52 s on 16 vCPUs (AMD EPYC).", "r²SCAN+SOC single point with band energies (20 atoms, 72 k-points, with a search for the band edges over many further k-points): 21 s on 16 vCPUs (AMD EPYC).", "Together these used 19 vCPU-minutes.", "Of these, the runs added for a study of the band edges with spin–orbit coupling (methods run: r²SCAN+SOC) used 5.6 vCPU-minutes.", "A calculation may also rest on runs that weren't added for it."]}}